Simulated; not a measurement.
{"formula": "GaOF", "space_group": "Pmmn", "property": "refractive index and optical absorption", "method": {"name": "r²SCAN+rVV10 by independent particles, moved to HSE06's gap, without excitons, local fields, phonons or spin–orbit coupling", "program": "dft", "known_error": "In our tests on 54 crystals with direct gaps over 1.2 eV, it missed the refractive index measured below the gap by 3% on average, while Abbe numbers were about a quarter too high, and absorption near the edge was often only half the measured."}, "notes": ["Local fields would lower the index and the absorption most for light polarised perpendicular to its layers. In our tests on four layered semiconductors, that index less the one within the layers was 0.2 to 0.6 too high, so a large birefringence may be half the real one, and a small one many times too small or of the wrong sign.", "The remaining notes are on the crystal's structure and ground state.", "The gap in r²SCAN+rVV10 is typically 20 to 30% too narrow, by our tests."], "caution": "The crystal's structure or ground state is in some doubt; see the notes after the results.", "values": {"refractive_index_at_long_wavelengths": 1.69, "electronic_permittivity": 2.86, "refractive_index_at_589_nm": 1.71, "refractive_index_at_589_nm_by_polarisation": {"along a": 1.72, "along b": 1.73, "along c": 1.67}, "birefringence_at_long_wavelengths": 0.065, "birefringence_at_589_nm": 0.07, "abbe_number": 62, "onset_of_direct_absorption_at_1_per_μm_eV": 5.17, "onset_above_band_gap_eV": 0.09, "onset_of_direct_absorption_at_10_per_μm_eV": 6.58, "direct_absorption_at_589_nm_per_μm": 0, "efficiency_of_an_ideal_solar_cell_0.5_μm_thick_by_direct_absorption_percent": 0.0}, "structure": {"origin_choice": 2, "cell": {"a": 2.99, "b": 3.767, "c": 5.652}, "sites": [["Ga", "2a", 0.25, 0.25, 0.1579], ["O", "2b", 0.25, 0.75, 0.0873], ["F", "2b", 0.25, 0.75, 0.6277]], "relaxed_in": "r²SCAN+rVV10", "starting_structure": "a calculated one from the Open Quantum Materials Database"}, "ground_state": {"method": "r²SCAN+rVV10", "program": "dft", "energy_above_hull_meV_per_atom": 64, "magnetic_order": "none"}, "notes_on_the_results": {"notes": ["Every transition is moved up by 1.18 eV, which makes the least direct gap 5.08 eV, as in HSE06. That is also its band gap.", "The transition across r²SCAN+rVV10's least direct gap, at Γ, is allowed: its Kane energy 2|p|²/m is 1.48 eV, as a mean over polarisations (4.4 along a, 0.00 along b and 0.00 along c).", "Some polarisation reaches 1 per μm at 5.09 eV, and at 6.47 eV all of them do, a spread of 1.38 eV. By axis, it is first reached at 5.09 eV along a, 6.38 eV along b and 6.47 eV along c.", "Up to 12 eV, the mean ε₂, smoothed by 0.1 eV, has a peak of 2.4 at 10.6 eV.", "The onsets share the error of HSE06's gap. In our tests on crystals other than halides to which it gave 4 to 6 eV, HSE06 missed 14 measured band gaps by 0.4 eV on average, nearly always too narrow, and 28 edges of absorption by as much, either way.", "The remaining notes are on the crystal's structure and ground state.", "Another structure of this formula, one from OQMD in space group P4_12_12, lies 48 meV per atom below the crystal."]}, "run_times": {"this_property": ["HSE06 single point with band energies (6 atoms, 108 k-points, bands at 4 k-points): 6 s on 16 vCPUs (AMD EPYC).", "r²SCAN+rVV10 single point with independent-particle optics (6 atoms, 240 k-points, 120-point k-mesh for the optics, 42 bands, k·p interpolation between the k-points): 23 s on 4 vCPUs (AMD EPYC).", "r²SCAN+rVV10 single point with independent-particle optics (6 atoms, 240 k-points, 1 k-point for the optics, 11 empty bands): 8 s on 4 vCPUs (Intel Xeon).", "Together these used 3.7 vCPU-minutes."]}}